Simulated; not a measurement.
{"formula": "HfCoRhIn", "space_group": "F-43m", "property": "magnetic ground state among collinear orders", "method": {"name": "r²SCAN", "program": "dft", "known_error": "On metals of V to Ni other than oxides and halides in our tests, it told rightly whether a magnet has a net moment or is an antiferromagnet in 82 of 96, made strong magnets' net moments 14% too large on average, and gave moments to 13 of 22 that have no magnetic order. Its competing phases and elements may have used any of our builds. Put on one zero, their energies agreed within 0.13 meV per atom in nine of ten, but about one magnetic run in fifty ended in another state."}, "notes": ["The moments are spins alone, and a site's is that within a sphere whose radius is about 0.4 of its atom's shortest bond.", "The values with spin–orbit coupling rest on a further run, with no atom moved and the spins started along c. All the others leave it out.", "Plain r²SCAN's moments in the antiferromagnetic metals that we tested were about right where the measured ones are large, but 1 to 2 μB too high where those are about 2 μB or less. Plain r²SCAN also gives moments, small or large, to many metals that have no magnetic order."], "caution": "Some of these results are doubtful; see the notes after them.", "values": {"magnetic_order": "antiferromagnetic", "kind_of_order_is_decided_in_this_method": true, "net_moment_μB_per_formula_unit": 0.0, "site_moments_μB": {"Co": [1.52, -1.52], "Rh": [0.14, -0.14]}, "with_spin_orbit": {"sizes_of_spin_moments_μB": {"Co": 1.52}}, "without_it_on_the_same_k_points": {"sizes_of_spin_moments_μB": {"Co": 1.52}}, "list_of_orders": [{"order": "the ground state's order (spins opposed in 2/3 of the Co–Co pairs at 4.50 Å and none at 6.36 Å)", "energy_meV_per_magnetic_atom": -55}, {"order": "parallel spins", "energy_meV_per_magnetic_atom": 0}, {"order": "spins opposed in 2/3 of the Co–Co pairs at 4.50 Å and 1/3 at 6.36 Å", "energy_meV_per_magnetic_atom": 18.6}, {"order": "spins opposed in half of the Co–Co pairs at 4.50 Å and all at 6.36 Å", "energy_meV_per_magnetic_atom": 168}]}, "structure": {"cell": {"a": 6.36}, "sites": [["Hf", "4a", 0, 0, 0], ["Co", "4c", 0.25, 0.25, 0.25], ["Rh", "4d", 0.75, 0.75, 0.75], ["In", "4b", 0.5, 0.5, 0.5]], "relaxed_in": "r²SCAN", "starting_structure": "a calculated one from the Alexandria database"}, "ground_state": {"method": "r²SCAN", "program": "dft", "energy_above_hull_meV_per_atom": 0}, "notes_on_the_results": {"notes": ["By their coarse meshes of k-points, the list's energies can be several meV off.", "Spins are opposed in 2/3 of the Co–Co pairs at 4.50 Å and in none at 6.36 Å. The spins form alternating (100) layers, 3.2 Å apart.", "This is the lowest state found from five collinear starts. The list's distances and energies, per Co, are from rougher runs with fewer k-points, on the structure relaxed from parallel spins. With the full k-points, and relaxed only where that promised a gain, this state lies 51 meV per Co below parallel spins. Relaxing this order promised next to no gain, so its structure is the one to which the parallel start relaxed. The list leaves out the state without moments, which lies at +390."]}}